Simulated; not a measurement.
{"material": "amorphous SiO₂/largely crystalline HfO₂ with an oxide layer of 50% La and 50% Pm", "family": "dipole layers between amorphous silica and largely crystalline hafnia", "design": {"dopant": "La", "codopant": "Pm", "share": 50}, "added_cations_1e14_per_cm2": {"La": 3.63, "Pm": 3.63}, "method": "Learned potentials made this structure. NEP89 quenched the two films, and PET-MAD relaxed them, and then, with every mass set to 25 u, melted the middle of the stack at 5000 K, held it at 3200 K for 4.5 ps, cooled it to 1400 K in 9 ps and then to 100 K, and relaxed it. r²SCAN in our DFT code at 500 eV (PAW, Γ point, dipole correction) then relaxed it for up to 12 steps, towards 0.12 eV/Å. Atoms tagged 0 stayed where the potentials put them, and those tagged 2 moved as one body. The undoped stacks' and crystalline oxides' values were calculated beforehand in our DFT code, with the same PAW files. A threshold shift is the vacuum step of a blank, which is the same stack with a layer of HfO₂, less this stack's. The learned potential is poor for open 4f shells, so it melted La in place of Pm, and only the DFT relaxation tells the two apart. There Pm is trivalent, with its 4f electrons held in the core, so their levels are left out of the gap.", "check_against_measurements": "This method missed its check: for six elements, differences between mean shifts were 0.32 V off, where 0.25 was allowed and predicting no change gives 0.44. That supports a large change's direction, and not its size. The other quantities are unchecked. No measured shift was compared for Pm.", "limits": "There is no silicon channel, gate metal or fixed charge, and the layer was put at the interface by hand. The potentials have no explicit long-range electrostatics. PET-MAD's energies favour large dipoles more than r²SCAN's do, so it probably exaggerates differences between layers. The slab's free faces can set its gap. The melt's height is fixed by an assumed volume for each oxide, which the added thickness mostly repeats.", "note": "This is one small glass. Its step scatters from glass to glass by 0.6 to 1.2 V, depending on the layer, so only the mean of many is a prediction. A state's shares are as our DFT code divides it among the atoms, and another division would give other shares.", "caution": "Some of these results are doubtful; see the notes after them.", "zero_of_the_shifts": "The blank only adds HfO₂ to HfO₂, which should shift nothing, yet its vacuum step lies 0.26 ± 0.05 V from that of the stack with no layer, for an unknown cause. So the zero of these shifts is unsure by about that much, and those from the blank were mostly more negative than the measured ones.", "threshold_shift_of_all_cells_V": {"mean": -0.675, "standard_error": 0.064, "cells": 128, "mean_from_the_stack_with_no_layer": -0.411}, "r2SCAN": {"vacuum_step_hafnia_less_silica_eV": 0.08, "slab_gap_eV": 3.868, "highest_filled_state_shares": {"O": 0.95, "Si": 0.0, "Hf": 0.05, "La": 0.0, "Pm": 0.0}, "lowest_empty_state_shares": {"O": 0.63, "Si": 0.34, "Hf": 0.0, "La": 0.02, "Pm": 0.01}, "threshold_shift_V": -0.964, "largest_force_left_eV_per_angstrom": 0.137, "dopants": {"La": {"effective_coordination_number": 5.32, "oxygen_bond_angstrom": 2.445, "share_of_its_oxygens_on_Si": 0.39, "share_of_its_oxygens_on_Hf": 0.61}, "Pm": {"effective_coordination_number": 5.54, "oxygen_bond_angstrom": 2.368, "share_of_its_oxygens_on_Si": 0.33, "share_of_its_oxygens_on_Hf": 0.62}}, "Si_O_Si_bridges": 41, "oxygens_on_one_Si": 12, "O_O_bonds": 0}, "structure_from_the_learned_potentials": {"cell_angstrom": [10.5, 10.5, 29.0], "elements": "O Si O O O O Si O O O Si O O Si O O Si Si Si O O Si O O O Si Si O Si O O O Si O O Si Si O O Si O Si O Si O O O O Si Si O O Si O O Si O O Si O O O O O O O Si O O O Si O O O Hf O O O O O Hf O O Hf O O Hf O O O Hf O O O Hf O O O Hf O Hf O O O O O O O O O O O Hf O O Hf Hf Hf O O Hf O O Hf Hf Hf Hf Hf Hf Hf O O O Hf Hf Hf O O O O O O Hf O O La O O O O O La La La O O Pm Pm O O Pm Pm O O", "tags": "01001000101100110111010010110011010010011000100000010010000101110110111111221222111211221221211221211122211212222211212222212122211111112111121211111111111111111111", "positions_angstrom": [[7.891, 5.193, 6.249], [1.882, 0.939, 11.606], [6.822, 0.282, 7.979], [1.609, 0.13, 7.93], [1.718, 1.748, 10.205], [0.536, 1.276, 5.808], [8.693, 3.921, 6.914], [8.406, 7.182, 7.951], [2.351, 8.178, 9.402], [0.491, 7.145, 7.843], [9.423, 3.067, 9.5], [7.967, 2.1, 9.813], [2.058, 3.404, 5.3], [9.74, 7.282, 8.889], [9.982, 6.162, 9.988], [1.329, 9.974, 11.242], [4.563, 2.6, 8.188], [1.129, 8.538, 10.544], [7.537, 5.329, 12.237], [5.699, 0.602, 13.952], [5.439, 8.671, 7.682], [8.718, 8.854, 13.909], [3.94, 5.146, 5.161], [1.858, 6.798, 5.57], [8.964, 5.211, 12.947], [4.308, 0.776, 5.859], [7.241, 2.428, 11.381], [10.308, 8.578, 14.091], [6.03, 9.64, 8.833], [7.02, 7.79, 5.776], [5.294, 8.062, 12.048], [3.506, 0.793, 11.765], [7.302, 1.797, 8.245], [10.221, 8.665, 9.686], [4.41, 7.724, 5.415], [0.564, 7.515, 6.247], [6.78, 8.123, 11.466], [9.622, 7.086, 5.619], [4.414, 2.258, 5.111], [7.227, 1.027, 14.056], [1.368, 7.526, 11.765], [1.221, 1.483, 8.732], [6.127, 2.892, 8.286], [3.434, 6.524, 5.897], [9.808, 9.488, 16.79], [3.928, 3.719, 7.233], [5.436, 10.142, 5.502], [4.317, 1.161, 7.451], [8.194, 6.815, 6.37], [3.628, 3.622, 5.644], [8.135, 2.38, 6.961], [6.446, 5.284, 13.45], [0.884, 2.815, 6.229], [3.536, 6.479, 7.506], [10.088, 1.744, 8.792], [1.424, 10.497, 6.308], [8.848, 4.271, 8.474], [2.868, 0.084, 5.571], [5.616, 8.594, 6.066], [9.965, 3.424, 10.897], [0.703, 9.109, 5.989], [7.246, 6.562, 11.222], [1.283, 1.607, 12.887], [4.808, 10.328, 9.655], [10.112, 3.799, 6.14], [4.071, 2.4, 9.699], [2.882, 6.735, 8.967], [1.507, 2.741, 7.745], [6.9, 8.889, 9.985], [7.933, 8.752, 12.476], [4.539, 1.106, 10.598], [3.086, 5.673, 10.08], [3.636, 2.704, 15.695], [5.807, 9.749, 16.478], [9.935, 0.782, 22.36], [8.188, 10.165, 22.073], [1.546, 9.2, 18.98], [6.436, 9.843, 23.885], [8.186, 7.442, 21.881], [8.183, 2.192, 21.874], [9.07, 1.348, 16.491], [6.457, 0.876, 20.196], [6.636, 3.381, 19.627], [4.684, 8.696, 23.462], [9.954, 6.104, 20.254], [1.302, 4.321, 17.706], [1.184, 8.698, 23.466], [1.184, 4.919, 22.076], [8.379, 10.408, 14.404], [4.684, 10.166, 22.07], [8.184, 3.443, 23.46], [6.277, 6.338, 20.208], [8.185, 4.917, 22.073], [8.196, 0.612, 18.276], [8.219, 7.229, 19.74], [2.936, 2.151, 23.829], [2.939, 7.402, 23.838], [2.431, 5.349, 13.307], [6.435, 6.031, 22.364], [3.101, 1.293, 20.194], [10.131, 7.539, 16.079], [4.227, 3.863, 18.73], [4.682, 4.918, 22.074], [6.431, 7.403, 23.833], [6.434, 2.151, 23.827], [0.06, 6.939, 18.016], [7.842, 1.93, 12.796], [4.681, 7.443, 21.878], [4.739, 9.262, 19.327], [4.682, 2.192, 21.873], [9.931, 2.15, 23.832], [1.184, 10.167, 22.073], [2.934, 0.782, 22.358], [1.181, 7.445, 21.883], [8.668, 3.091, 17.507], [8.325, 2.234, 19.628], [8.186, 8.695, 23.464], [9.878, 4.911, 18.107], [2.933, 9.844, 23.886], [1.181, 2.194, 21.876], [4.683, 3.443, 23.459], [9.936, 9.842, 23.889], [9.932, 7.4, 23.842], [0.978, 7.497, 19.765], [9.934, 6.033, 22.367], [10.333, 10.097, 18.656], [1.183, 3.445, 23.462], [6.436, 0.78, 22.358], [2.933, 6.033, 22.366], [4.752, 0.918, 15.763], [4.184, 6.943, 14.789], [2.794, 6.561, 20.156], [9.884, 2.483, 15.127], [6.294, 10.124, 18.427], [4.561, 7.426, 19.748], [6.046, 4.911, 18.426], [6.434, 4.591, 23.887], [0.402, 1.298, 17.528], [1.53, 7.148, 15.718], [9.981, 0.972, 20.192], [9.655, 8.664, 19.916], [9.934, 4.59, 23.889], [4.832, 2.172, 19.658], [2.932, 4.591, 23.889], [7.983, 5.69, 18.434], [2.358, 8.301, 14.052], [4.701, 6.509, 17.956], [5.102, 1.283, 17.848], [9.53, 5.572, 16.138], [9.804, 3.583, 19.704], [3.114, 10.447, 15.248], [0.586, 5.257, 11.834], [3.166, 5.084, 16.419], [6.012, 7.457, 15.987], [7.22, 8.329, 18.425], [7.224, 1.88, 15.46], [4.34, 5.893, 12.454], [1.588, 1.791, 15.132], [6.138, 4.904, 16.457], [5.942, 1.542, 11.225], [8.05, 4.215, 15.11], [1.396, 2.607, 19.449], [8.158, 7.788, 15.014], [7.107, 4.011, 11.306]]}, "structure_after_r2SCAN": {"cell_angstrom": [10.5, 10.5, 29.0], "elements": "O Si O O O O Si O O O Si O O Si O O Si Si Si O O Si O O O Si Si O Si O O O Si O O Si Si O O Si O Si O Si O O O O Si Si O O Si O O Si O O Si O O O O O O O Si O O O Si O O O Hf O O O O O Hf O O Hf O O Hf O O O Hf O O O Hf O O O Hf O Hf O O O O O O O O O O O Hf O O Hf Hf Hf O O Hf O O Hf Hf Hf Hf Hf Hf Hf O O O Hf Hf Hf O O O O O O Hf O O La O O O O O La La La O O Pm Pm O O Pm Pm O O", "tags": "01001000101100110111010010110011010010011000100000010010000101110110111111221222111211221221211221211122211212222211212222212122211111112111121211111111111111111111", "positions_angstrom": [[7.891, 5.193, 6.249], [1.852, 0.85, 11.617], [6.822, 0.282, 7.979], [1.609, 0.13, 7.93], [1.636, 1.648, 10.238], [0.536, 1.276, 5.808], [8.693, 3.921, 6.914], [8.406, 7.182, 7.951], [2.395, 8.1, 9.416], [0.491, 7.145, 7.843], [9.445, 3.097, 9.511], [7.989, 2.14, 9.786], [2.058, 3.404, 5.3], [9.74, 7.282, 8.889], [9.943, 6.188, 10.027], [1.445, 9.809, 11.33], [4.563, 2.6, 8.188], [1.193, 8.406, 10.563], [7.066, 5.378, 12.027], [5.327, 0.997, 13.712], [5.439, 8.671, 7.682], [8.342, 9.189, 13.75], [3.94, 5.146, 5.161], [1.858, 6.798, 5.57], [8.418, 5.218, 12.883], [4.308, 0.776, 5.859], [7.078, 2.557, 11.201], [9.926, 8.9, 13.788], [6.03, 9.64, 8.833], [7.02, 7.79, 5.776], [5.02, 8.078, 11.751], [3.478, 0.798, 11.74], [7.302, 1.797, 8.245], [10.287, 8.636, 9.727], [4.41, 7.724, 5.415], [0.564, 7.515, 6.247], [6.549, 8.19, 11.353], [9.622, 7.086, 5.619], [4.414, 2.258, 5.111], [6.856, 1.361, 13.879], [1.492, 7.368, 11.776], [1.221, 1.483, 8.732], [6.127, 2.892, 8.286], [3.434, 6.524, 5.897], [9.515, 9.793, 16.47], [3.928, 3.719, 7.233], [5.436, 10.142, 5.502], [4.317, 1.161, 7.451], [8.194, 6.815, 6.37], [3.628, 3.622, 5.644], [8.135, 2.38, 6.961], [5.849, 5.324, 13.084], [0.884, 2.815, 6.229], [3.536, 6.479, 7.506], [10.092, 1.772, 8.789], [1.424, 10.497, 6.308], [8.848, 4.271, 8.474], [2.868, 0.084, 5.571], [5.616, 8.594, 6.066], [10.006, 3.49, 10.894], [0.703, 9.109, 5.989], [7.141, 6.694, 11.115], [1.186, 1.331, 12.945], [4.733, 10.263, 9.605], [10.112, 3.799, 6.14], [3.971, 2.361, 9.653], [3.084, 6.726, 9.019], [1.507, 2.741, 7.745], [6.926, 8.918, 9.916], [7.512, 9.028, 12.379], [4.471, 1.057, 10.527], [3.429, 5.694, 10.11], [3.377, 3.17, 15.489], [5.413, 10.164, 16.177], [9.55, 1.235, 21.985], [7.802, 10.619, 21.698], [1.22, 9.561, 18.634], [6.05, 10.297, 23.51], [7.801, 7.895, 21.506], [7.797, 2.646, 21.499], [8.794, 1.689, 16.13], [6.105, 1.327, 19.836], [6.284, 3.818, 19.242], [4.299, 9.149, 23.088], [9.564, 6.522, 19.883], [0.89, 4.498, 17.286], [0.798, 9.151, 23.091], [0.798, 5.372, 21.701], [7.996, 10.736, 14.268], [4.299, 10.62, 21.696], [7.798, 3.896, 23.085], [5.876, 6.75, 19.833], [7.8, 5.37, 21.699], [7.873, 0.987, 17.914], [7.818, 7.604, 19.377], [2.55, 2.604, 23.455], [2.554, 7.855, 23.463], [2.016, 4.959, 13.608], [6.049, 6.484, 21.99], [2.707, 1.742, 19.812], [9.787, 7.829, 15.792], [3.855, 4.32, 18.432], [4.297, 5.372, 21.7], [6.046, 7.856, 23.458], [6.048, 2.604, 23.453], [-0.107, 7.178, 17.632], [7.594, 2.228, 12.676], [4.295, 7.896, 21.503], [4.38, 9.733, 19.01], [4.297, 2.646, 21.499], [9.545, 2.603, 23.458], [0.798, 10.621, 21.698], [2.548, 1.235, 21.984], [0.796, 7.898, 21.509], [8.322, 3.459, 17.156], [7.938, 2.64, 19.252], [7.8, 9.148, 23.089], [9.525, 5.233, 17.76], [2.548, 10.297, 23.511], [0.795, 2.648, 21.501], [4.298, 3.896, 23.085], [9.551, 10.295, 23.514], [9.546, 7.853, 23.467], [0.622, 7.867, 19.405], [9.548, 6.486, 21.993], [10.017, 10.468, 18.308], [0.797, 3.899, 23.087], [6.051, 1.233, 21.983], [2.548, 6.487, 21.992], [4.388, 1.419, 15.546], [3.714, 7.452, 14.41], [2.434, 6.976, 19.793], [9.55, 2.858, 14.78], [5.947, 10.552, 18.099], [4.18, 7.894, 19.386], [5.63, 5.351, 18.097], [6.048, 5.045, 23.513], [0.121, 1.671, 17.128], [1.157, 7.498, 15.29], [9.652, 1.388, 19.796], [9.274, 9.024, 19.456], [9.548, 5.044, 23.515], [4.44, 2.632, 19.327], [2.547, 5.045, 23.515], [7.636, 6.096, 18.056], [1.976, 9.095, 13.984], [4.318, 6.982, 17.596], [4.788, 1.737, 17.543], [9.184, 5.875, 15.772], [9.431, 3.976, 19.374], [2.677, 11.005, 15.208], [0.131, 5.358, 12.148], [2.65, 5.535, 16.005], [5.6, 7.907, 15.731], [6.794, 8.722, 18.085], [6.857, 2.253, 15.246], [3.771, 6.192, 12.507], [1.31, 2.436, 14.94], [5.785, 5.374, 16.127], [5.931, 1.493, 10.991], [7.58, 4.521, 14.972], [0.945, 2.923, 19.075], [7.801, 8.121, 14.854], [6.864, 4.111, 10.976]]}, "notes_on_the_results": {"known_limit": "Where our DFT code holds a lanthanide's 4f shell in the core, it uses pslibrary's PAW files with an added f projector. That projector was set by agreement with VASP, so a repeat in VASP isn't wholly independent. "}, "run_times": ["melt and quench of 2 cells with the learned potential PET-MAD, 64 runs (164 atoms): 2,078 to 4,706 s each on 4 vCPUs (AMD EPYC, Intel Xeon).", "r²SCAN relaxation in our DFT code, 128 runs (164 atoms): 149 to 1,070 s each on 16 vCPUs (AMD EPYC, Intel Xeon).", "HSE06 single point in our DFT code, 4 runs (164 atoms): 526 to 915 s each on 16 vCPUs (AMD EPYC, Intel Xeon)."]}